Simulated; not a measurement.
{"formula": "Rb2NbI6", "space_group": "C2/m", "property": "magnetic ground state among collinear orders", "method": {"name": "r²SCAN+rVV10", "program": "dft", "known_error": "On insulators without a U in our tests, it told rightly whether a magnet has a net moment or is an antiferromagnet in 124 of 135, missed measured ordered moments by 0.4 μB on average, and gave an order to 9 of 22 that really have none. Its competing phases and elements may have used any of our builds. Put on one zero, their energies agreed within 0.13 meV per atom in nine of ten, but about one magnetic run in fifty ended in another state."}, "notes": ["The moments are spins alone, and a site's is that within a sphere whose radius is about 0.4 of its atom's shortest bond. That holds only a third to three quarters of a 4d or 5d ion's spin.", "The values with spin–orbit coupling rest on a further run, with no atom moved and the spins started along c. All the others leave it out.", "Without a U, the gap in r²SCAN+rVV10 of a compound with moments on an open d shell can be several times too narrow."], "caution": "Some of these results are doubtful; see the notes after them.", "values": {"magnetic_order": "antiferromagnetic", "kind_of_order_is_decided_in_this_method": false, "net_moment_μB_per_formula_unit": 0.0, "site_moments_μB": {"Nb": [0.77, -0.77]}, "with_spin_orbit": {"sizes_of_spin_moments_μB": {"Nb": 0.77}}, "without_it_on_the_same_k_points": {"sizes_of_spin_moments_μB": {"Nb": 0.77}}, "list_of_orders_from_another_structure_or_filling": [{"order": "the ground state's order (spins opposed in 7/12 of the Nb–Nb pairs at 8.01 Å)", "energy_meV_per_magnetic_atom": -37}, {"order": "parallel spins", "energy_meV_per_magnetic_atom": 0}, {"order": "spins opposed in 2/3 of the Nb–Nb pairs at 8.01 Å", "energy_meV_per_magnetic_atom": 3.1}, {"order": "spins opposed in half of the Nb–Nb pairs at 8.01 Å", "energy_meV_per_magnetic_atom": 15.1}]}, "structure": {"cell": {"a": 13.298, "b": 8.225, "c": 8.548, "beta": 128.71}, "sites": [["Rb", "4i", 0.2475, 0, 0.7292], ["Nb", "2a", 0, 0, 0], ["I", "4i", 0.2628, 0, 0.3116], ["I", "8j", 0.0343, 0.2414, 0.8013]], "relaxed_in": "r²SCAN+rVV10", "starting_structure": "a calculated one, made by putting other elements into a structure from the Materials Project or the Crystallography Open Database and relaxing it with the learned potential PET-OMat"}, "ground_state": {"method": "r²SCAN+rVV10", "program": "dft", "energy_above_hull_meV_per_atom": 0}, "notes_on_the_results": {"notes": ["By their coarse meshes of k-points, the list's energies can be several meV off.", "The crystal's relaxation began in space group Fm-3m with 9 atoms in the primitive cell, and didn't keep that symmetry.", "The magnetic order is undecided, since the lowest states are too close to rank with confidence. One of them has a net moment of 1.0 μB per formula unit, and the values are for another. Spins are opposed in all of the Nb–Nb pairs at 7.82 Å and in half at 7.94 Å. With its spins parallel, the net moment is 1.00 μB per formula unit, which counts the spin outside the spheres too.", "This is the lowest state found from nine collinear starts. The list's distances and energies, per Nb, are from rougher runs with fewer k-points, on the structure to which parallel spins first relaxed. With the two compared states relaxed and with the full k-points, this state lies 0.5 meV per Nb below parallel spins. The gap depends on the order: in r²SCAN+rVV10 and on the same k-points, another state, with a net moment of 1.0 μB per formula unit, has a gap that is 0.18 eV narrower. The list leaves out the state without moments, which lies at +226. In the list, the states at 0, +3.1 and +15.1 are metals.", "Parallel spins gain 111 meV per Nb on leaving the crystal's symmetry, under which the electrons share a degenerate level's orbitals equally. That comes from filling some of those orbitals rather than others, together with the distortion, and mostly from the filling if the atoms hardly move. The comparison of the orders allows for it.", "The list is from before parallel spins gained 111 meV per Nb, so its differences hold much of that gain, and aren't couplings of the spins.", "The ground state's band edges weren't searched for again with spin–orbit coupling, so its gap with that may be too wide."]}}